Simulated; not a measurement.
{"formula": "BaPu2F8", "space_group": "P-1", "property": "effective masses", "method": {"name": "r²SCAN without spin–orbit coupling or phonons, as the bare bands' conductivity masses, averaged over each edge's carriers at 300 K", "program": "The DFT code and BoltzTraP2 26.3.1"}, "notes": ["A carrier's mass is the harmonic mean over directions.", "The distance to the next band is the least at one k-point, among the states within 0.1 eV of the edge.", "The moments are held in their order, which a real crystal may have lost at 300 K. Another order, even of nearly the same energy, can halve or double a heavy mass.", "Values are capped at 50 mₑ. A heavier mass is only rough, and the interpolation's noise can make it far too light.", "In reality an actinide's 5f bands are much changed by spin–orbit coupling and by correlation, which are left out, so the figures for any edge that is made of them are only a rough guide.", "The remaining notes are on the crystal's structure and ground state.", "A partly filled 5f shell has several states in r²SCAN, and a calculation can end in one that is up to 0.1 eV per atom above the lowest, with another gap and another ranking of the magnetic orders. An order of the 5f electrons can distort a crystal far more here than it really does: in our tests it strained a cubic one by 3.5%.", "r²SCAN puts the filled 5f levels of plutonium too high and the empty ones too low, so the real gap may be much wider than r²SCAN's, as it was by 1.5 to 2 eV in our tests of three dioxides.", "With spin–orbit coupling a gap in r²SCAN is usually too narrow, so it needn't be nearer the real one than the gap without.", "r²SCAN can choose the wrong magnetic order, or give one to a crystal that really has none."], "caution": "Some of these results are doubtful; see the notes after them.", "structure": {"cell": {"a": 4.395, "b": 6.456, "c": 6.629, "alpha": 112.73, "beta": 98.11, "gamma": 94.48}, "sites": [["Ba", "1a", 0, 0, 0], ["Pu", "2i", 0.476, 0.3245, 0.6769], ["F", "2i", 0.0068, 0.7467, 0.2414], ["F", "2i", 0.2121, 0.383, 0.3714], ["F", "2i", 0.425, 0.9452, 0.6677], ["F", "2i", 0.4308, 0.6828, 0.9575]], "relaxed_in": "r²SCAN", "starting_structure": "a calculated one from the Alexandria database"}, "values": {"electron_mass_mₑ": 41, "electron_masses_by_direction_mₑ": {"along a": 14, "at 5° from b": "over 50", "normal to the ab plane": "over 50"}, "electron_density_of_states_mass_mₑ": 20, "effective_density_of_conduction_states_at_300_K_per_cm3": 2.2e+21, "distance_to_the_next_conduction_band_of_its_spin_eV": 0.02, "hole_mass_mₑ": "over 50", "hole_masses_by_direction_mₑ": {"at 5° from a": "over 50", "at 12° from b": "over 50", "at 7° from the normal to the ab plane": "over 50"}, "hole_density_of_states_mass_mₑ": 36, "effective_density_of_valence_states_at_300_K_per_cm3": 5.5e+21, "distance_to_the_next_valence_band_of_its_spin_eV": 0.0}, "ground_state": {"method": "r²SCAN", "program": "dft", "energy_above_hull_meV_per_atom": 29, "magnetic_order": "antiferromagnetic", "kind_of_order_is_decided_in_this_method": false}, "notes_on_the_results": {"notes": ["Electrons: 14.2 mₑ along a, 490 at 5° from b and 4300 normal to the ab plane, with a harmonic mean of 41.2. Their density-of-states mass, with all bands and valleys, is 19.8 mₑ. At the edge's own wavevector, the next band of its spin lies 0.03 eV higher. Among the states within 0.1 eV of the edge, that vertical distance falls to about 0.02 eV.", "Holes: 280 mₑ at 5° from a, 2100 at 12° from b and 5600 at 7° from the normal to the ab plane, with a harmonic mean of 720. Their density-of-states mass, with all bands and valleys, is 36.2 mₑ. At the edge's own wavevector, the next band of its spin lies 0.03 eV lower. Among the states within 0.1 eV of the edge, that vertical distance falls to zero.", "The gap of these bands, 0.78 eV, is well under HSE06's, 3.56, so their edges may be other states than the real ones, or have other shapes.", "The magnetic cell is twice as large as the crystal's primitive cell. That folds the bands, so the next band can be the same one, brought from another wavevector.", "The remaining notes are on the crystal's structure and ground state.", "The crystal's relaxation began in space group C2/m with 11 atoms in the primitive cell, and didn't keep that symmetry.", "The ground state's moments on plutonium are the spins alone, without the orbital moments that spin–orbit coupling brings. The real moments on plutonium, and their order, may be quite different, or they may vanish."], "on_the_method": {"known_error": "We have no test on magnets or on bands as narrow as its electrons' and holes', whose masses depend strongly on the functional, and whose real carriers often hop as small polarons."}}, "run_times": {"this_property": ["r²SCAN single point with band energies, 4 runs (22 atoms, 144 k-points, spin-polarised): from 67 s (bands at 40 k-points) to 4.5 min (bands at 320 k-points) on 16 vCPUs, summing to 8.8 min.", "BoltzTraP2, band interpolation and Boltzmann transport (22 atoms, 16 bands, 91 irreducible k-points): 6 s on 4 vCPUs (Intel Xeon).", "Together these used 2.4 vCPU-hours."]}}